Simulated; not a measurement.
{"formula": "Hf4VIn3", "space_group": "P4/mmm", "property": "magnetic ground state among collinear orders", "method": {"name": "r²SCAN", "program": "dft", "known_error": "On metals of V to Ni other than oxides and halides in our tests, it told rightly whether a magnet has a net moment or is an antiferromagnet in 82 of 96, made strong magnets' net moments 14% too large on average, and gave moments to 13 of 22 that have no magnetic order. Its competing phases and elements may have used any of our builds. Put on one zero, their energies agreed within 0.13 meV per atom in nine of ten, but about one magnetic run in fifty ended in another state."}, "notes": ["The moments are spins alone, and a site's is that within a sphere whose radius is about 0.4 of its atom's shortest bond.", "The values with spin–orbit coupling rest on a further run, with no atom moved and the spins started along c. All the others leave it out.", "Plain r²SCAN's moments in the antiferromagnetic metals that we tested were about right where the measured ones are large, but 1 to 2 μB too high where those are about 2 μB or less. Plain r²SCAN also gives moments, small or large, to many metals that have no magnetic order."], "caution": "Some of these results are doubtful; see the notes after them.", "structure": {"cell": {"a": 3.141, "c": 16.873}, "sites": [["Hf", "2g", 0, 0, 0.1062], ["Hf", "2g", 0, 0, 0.3695], ["V", "1c", 0.5, 0.5, 0], ["In", "1d", 0.5, 0.5, 0.5], ["In", "2h", 0.5, 0.5, 0.2415]], "relaxed_in": "r²SCAN", "starting_structure": "a calculated one from the Alexandria database"}, "values": {"magnetic_order": "antiferromagnetic", "kind_of_order_is_decided_in_this_method": true, "net_moment_μB_per_formula_unit": 0.0, "site_moments_μB": {"V": [1.97, -1.97]}, "with_spin_orbit": {"sizes_of_spin_moments_μB": {"V": 1.96}}, "without_it_on_the_same_k_points": {"sizes_of_spin_moments_μB": {"V": 1.95}}, "list_of_orders": [{"order": "spins opposed in none of the V–V pairs at 3.20 Å and all at 16.29 Å (1.6 μB on V)", "energy_meV_per_magnetic_atom": -3.4}, {"order": "spins opposed in none of the V–V pairs at 3.20 Å and half at 16.29 Å (1.5 μB on V)", "energy_meV_per_magnetic_atom": -2.2}, {"order": "parallel spins (1.6 μB on V)", "energy_meV_per_magnetic_atom": 0}, {"order": "spins opposed in 1/4 of the V–V pairs at 3.20 Å and none at 16.29 Å (1.5 μB on V)", "energy_meV_per_magnetic_atom": 7.1}, {"order": "spins opposed in all of the V–V pairs at 3.20 Å and all at 16.29 Å", "energy_meV_per_magnetic_atom": 24}, {"order": "the ground state's order (spins opposed in all of the V–V pairs at 3.20 Å and none at 16.29 Å)", "energy_meV_per_magnetic_atom": 25}]}, "ground_state": {"method": "r²SCAN", "program": "dft", "energy_above_hull_meV_per_atom": 39}, "notes_on_the_results": {"notes": ["By their coarse meshes of k-points, the list's energies can be several meV off.", "Spins are opposed in all of the V–V pairs at 3.14 Å and in none at 4.44 Å. The spins form alternating (110) layers, 2.2 Å apart.", "This is the lowest state found from ten collinear starts. The list's distances and energies, per V, are from rougher runs with fewer k-points, on the structure relaxed from parallel spins. With the two compared states relaxed and with the full k-points, this state lies 31 meV per V below parallel spins. The order that is lowest in the list ends 28 meV per V above this one. The list leaves out further states, from +12.3 up.", "This order ends lower than in the list, after a relaxation that strains the crystal by up to 3.5% and shifts atoms by up to 0.07 Å."]}}